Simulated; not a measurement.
{"material": "amorphous Si₃₈Al₂₇Mg₂₅Zr₁₀ oxide", "family": "silicate glasses and oxynitrides", "design": {"base": "Si", "second": "Zr", "second_percent": 10, "third": "Al", "third_percent": 27, "fourth": "Mg", "fourth_percent": 25, "nitrogen": 0}, "nominal_atomic_percent": {"Al": 10.33, "Mg": 9.56, "O": 61.76, "Si": 14.53, "Zr": 3.82}, "method": "One cell of this glass, which learned potentials quenched from the melt and DFT then relaxed. One cell's values scatter about the glass's. Springs kept the hot anions from pairing. So fast a quench leaves more disorder than a real glass has, and the composition may really crystallise or unmix. VASP then calculated the cells in r²SCAN+rVV10 at one k-point, without spin. A cell counts as relaxed if no force is over 0.15 eV/Å. A learned potential proposes how the ions follow a strain or a field, and directions in which it slides are pinned. That can leave one cell's modulus a fifth too high. The moduli are Voigt's averages, an upper bound. Neighbours are counted within 1.32 times the cation's usual distance to its three nearest anions, and their means are over the cations. The mean bond length averages each kind of bond's median. The formation energy is from the elements' crystals and molecules, whose runs had their own cutoff and k-meshes, with no correction. The electrons' responses are plain r²SCAN's. The spectrum is of independent electrons on a finer mesh, with the empty bands raised by HSE06's shift. Tauc's line is fitted where α is 30,000 to 200,000 per cm, and no gap is given where it ends well below the cells' lowest transitions. The index is at 633 nm, from ε∞ in a finite field, with that spectrum's dispersion.", "check_against_measurements": {"summary": "Against measurements on dense films and bulk glasses of oxides and oxynitrides, this method's mean error, and its root-mean-square error in a change, were: density 1% low and 5% (45 cases); Young's modulus 18% low and 21% (29 cases); index 1% high and 3% (34 cases); dielectric constant κ 3% low and 37% (76 cases); Tauc gap 13% low and 23% (31 cases, and 1 with no value). Over amorphous materials of all sorts, they were 1% high and 2% for 50 bond lengths, and 1% high and 13% for 53 coordination numbers. No formation energy or thermal conductivity was compared.", "properties": {"density": {"bar": "met", "least_change_taken_as_resolved": "12%"}, "Young's modulus": {"bar": "missed, with an error in a change of 21% (23% among films), against a bar of 11% and 64% for predicting no change", "least_change_taken_as_resolved": "26%"}, "refractive index": {"bar": "missed, with an error in a change of 4.1% among films, against a bar of 3.5% and 19% for predicting no change", "least_change_taken_as_resolved": "7%"}, "dielectric constant κ": {"bar": "missed, with an error in a change of 37% (45% among films), against a bar of 15% and 90% for predicting no change", "least_change_taken_as_resolved": "57%"}, "Tauc gap": {"bar": "missed, with an error in a change of 23%, against a bar of 9% and 39% for predicting no change", "least_change_taken_as_resolved": "26%"}, "mean bond length": {"bar": "missed, with an error in a change of 2.7% among films, against a bar of 2% and 22% for predicting no change", "least_change_taken_as_resolved": "4%"}, "mean coordination number": {"bar": "missed, with an error in a change of 13% (15% among films), against a bar of 10% and 69% for predicting no change", "least_change_taken_as_resolved": "17%"}}}, "atoms_in_the_cell": {"Al": 10, "Mg": 9, "O": 60, "Si": 14, "Zr": 4}, "density_g_per_cm3": 3.12, "youngs_modulus_gpa": 95.306, "mean_coordination": 4.459, "mean_bond_length_angstrom": 1.833, "formation_energy_ev_per_atom": -3.114, "static_dielectric_constant": 7.985, "refractive_index": 1.665, "tauc_gap_ev": 6.058, "bulk_modulus_gpa": 81.028, "shear_modulus_gpa": 36.545, "electronic_dielectric_constant": 2.726, "hse06_gap_between_levels_at_gamma_ev": 5.687, "failures": [], "structure_from_the_learned_potential": {"cubic_cell_side_angstrom": 10.547, "positions_angstrom": {"Al": [[10.056, 8.66, 3.141], [5.89, 7.715, 3.77], [8.8, 3.364, 8.891], [2.367, 1.9, 7.101], [8.793, 6.27, 1.195], [4.988, 8.67, 9.788], [2.791, 5.175, 7.8], [3.375, 1.209, 4.283], [10.12, 3.114, 6.167], [6.921, 4.487, 3.265]], "Mg": [[2.008, 10.091, 9.29], [4.586, 3.884, 5.391], [7.633, 8.397, 9.319], [1.771, 1.788, 1.73], [2.801, 8.943, 4.083], [10.46, 7.441, 9.292], [8.466, 8.816, 6.265], [3.996, 5.89, 3.153], [1.421, 5.229, 0.807]], "O": [[6.829, 0.793, 4.824], [9.27, 4.398, 7.134], [7.715, 9.752, 7.944], [3.575, 1.899, 2.623], [1.707, 1.393, 8.893], [9.52, 6.521, 5.341], [4.412, 5.005, 7.074], [4.058, 7.66, 0.247], [5.677, 3.453, 2.28], [1.344, 8.47, 8.346], [3.614, 8.255, 6.916], [3.976, 9.834, 8.966], [5.086, 2.333, 0.205], [0.694, 4.148, 5.371], [6.659, 8.653, 2.492], [7.946, 2.454, 2.949], [8.66, 1.81, 8.091], [5.649, 0.574, 2.05], [1.449, 8.621, 5.629], [10.521, 3.539, 9.174], [6.53, 3.447, 4.802], [5.996, 5.927, 3.704], [2.655, 0.119, 6.911], [9.192, 7.184, 7.733], [10.047, 5.03, 1.087], [9.954, 10.148, 7.163], [4.407, 10.321, 4.437], [3.088, 4.522, 4.182], [10.364, 1.413, 1.296], [1.851, 0.383, 4.034], [5.184, 5.338, 10.053], [3.517, 2.257, 5.702], [3.274, 5.489, 1.431], [0.75, 1.814, 6.406], [5.923, 7.619, 8.692], [1.29, 8.434, 2.87], [2.336, 3.496, 8.033], [9.567, 9.511, 4.543], [7.237, 4.33, 8.863], [9.261, 7.094, 2.819], [0.818, 5.743, 3.457], [9.53, 10.41, 9.744], [6.556, 8.724, 5.16], [1.966, 9.993, 0.687], [1.895, 3.229, 0.311], [8.768, 7.321, 10.408], [8.849, 4.645, 3.611], [8.319, 2.955, 0.122], [1.034, 7.354, 0.427], [8.974, 2.16, 5.294], [8.059, 0.14, 1.443], [7.26, 5.983, 6.534], [7.444, 5.13, 1.544], [0.929, 3.233, 2.894], [6.34, 9.44, 0.018], [1.819, 6.287, 6.916], [2.699, 5.728, 9.47], [5.336, 10.387, 6.803], [4.155, 7.707, 3.694], [10.14, 9.332, 1.474]], "Si": [[5.81, 10.181, 5.26], [3.956, 9.791, 7.345], [9.804, 5.909, 3.877], [1.23, 8.701, 1.256], [8.91, 0.244, 8.229], [1.987, 7.873, 6.982], [1.493, 4.316, 4.01], [9.501, 0.15, 0.791], [4.977, 2.028, 1.792], [6.627, 9.932, 1.541], [8.867, 5.941, 6.745], [1.427, 2.911, 9.367], [7.577, 2.194, 4.527], [3.818, 6.093, 0.054]], "Zr": [[5.999, 5.751, 8.031], [9.472, 3.249, 1.866], [0.549, 10.487, 5.555], [6.444, 3.845, 0.227]]}}, "structure_relaxed_by_dft": {"cubic_cell_side_angstrom": 10.551, "positions_angstrom": {"Al": [[10.057, 8.659, 3.147], [5.89, 7.719, 3.777], [8.812, 3.374, 8.898], [2.368, 1.903, 7.108], [8.79, 6.271, 1.196], [4.989, 8.677, 9.791], [2.787, 5.173, 7.795], [3.37, 1.217, 4.282], [10.127, 3.116, 6.172], [6.923, 4.496, 3.265]], "Mg": [[2.0, 10.1, 9.303], [4.583, 3.886, 5.394], [7.637, 8.4, 9.322], [1.773, 1.782, 1.728], [2.796, 8.95, 4.082], [10.466, 7.445, 9.297], [8.466, 8.837, 6.26], [3.995, 5.905, 3.149], [1.414, 5.23, 0.817]], "O": [[6.843, 0.783, 4.832], [9.283, 4.397, 7.14], [7.72, 9.757, 7.949], [3.578, 1.9, 2.624], [1.699, 1.395, 8.903], [9.538, 6.512, 5.343], [4.411, 5.005, 7.074], [4.059, 7.657, 0.236], [5.694, 3.452, 2.28], [1.34, 8.477, 8.355], [3.609, 8.263, 6.922], [3.971, 9.841, 8.976], [5.079, 2.344, 0.201], [0.701, 4.144, 5.375], [6.666, 8.66, 2.503], [7.959, 2.439, 2.946], [8.682, 1.813, 8.105], [5.652, 0.577, 2.049], [1.441, 8.63, 5.63], [10.533, 3.564, 9.184], [6.526, 3.439, 4.795], [5.997, 5.934, 3.706], [2.65, 0.124, 6.916], [9.208, 7.188, 7.741], [10.041, 5.029, 1.097], [9.962, 10.152, 7.162], [4.406, 10.336, 4.443], [3.094, 4.52, 4.171], [10.374, 1.411, 1.284], [1.851, 0.381, 4.026], [5.184, 5.337, 10.047], [3.505, 2.263, 5.703], [3.268, 5.495, 1.43], [0.748, 1.817, 6.415], [5.925, 7.626, 8.695], [1.288, 8.429, 2.879], [2.34, 3.492, 8.037], [9.568, 9.52, 4.546], [7.264, 4.361, 8.877], [9.265, 7.093, 2.819], [0.817, 5.731, 3.447], [9.549, 10.398, 9.745], [6.549, 8.726, 5.167], [1.976, 9.993, 0.698], [1.899, 3.235, 0.322], [8.773, 7.325, 10.411], [8.837, 4.645, 3.605], [8.325, 2.955, 0.119], [1.032, 7.349, 0.43], [8.978, 2.164, 5.304], [8.068, 0.138, 1.437], [7.274, 5.986, 6.537], [7.435, 5.138, 1.542], [0.924, 3.223, 2.897], [6.338, 9.441, 0.024], [1.815, 6.289, 6.915], [2.693, 5.724, 9.464], [5.337, 10.394, 6.811], [4.155, 7.72, 3.692], [10.154, 9.334, 1.48]], "Si": [[5.808, 10.188, 5.268], [3.953, 9.801, 7.353], [9.805, 5.902, 3.873], [1.237, 8.696, 1.263], [8.922, 0.243, 8.235], [1.978, 7.879, 6.984], [1.497, 4.31, 4.009], [9.512, 0.142, 0.788], [4.981, 2.034, 1.792], [6.633, 9.938, 1.545], [8.884, 5.944, 6.751], [1.431, 2.919, 9.377], [7.583, 2.19, 4.526], [3.813, 6.088, 0.044]], "Zr": [[6.001, 5.759, 8.026], [9.479, 3.241, 1.865], [0.546, 10.504, 5.555], [6.448, 3.849, 0.223]]}}, "run_times": ["melt and quench on the learned potential PET-MAD-S 1.6 (with VASP's single points, to correct its pressure), 6 runs (97 to 102 atoms): 3,013 to 6,127 s each on 4 vCPUs (AMD EPYC, Intel Xeon).", "r²SCAN+rVV10 relaxation in VASP, 6 runs (97 to 102 atoms): 266 to 375 s each on 16 vCPUs (AMD EPYC, Intel Xeon).", "r²SCAN response to a field in VASP, 4 runs (97 to 102 atoms): 890 to 1,208 s each on 16 vCPUs (AMD EPYC, Intel Xeon).", "r²SCAN+rVV10 force constants in VASP, 4 runs (97 to 102 atoms): 561 to 685 s each on 16 vCPUs (AMD EPYC).", "r²SCAN+rVV10 elastic constants in VASP, 6 runs (97 to 102 atoms): 545 to 1,034 s each on 16 vCPUs (AMD EPYC, Intel Xeon).", "HSE06 levels in VASP, 4 runs (97 to 102 atoms): 90 to 153 s each on 16 vCPUs (AMD EPYC, Intel Xeon).", "r²SCAN optical spectrum in VASP, 4 runs (97 to 102 atoms): 332 to 514 s each on 16 vCPUs (AMD EPYC, Intel Xeon)."]}